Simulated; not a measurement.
{"formula": "Ag2PdO2", "space_group": "Immm", "property": "relaxed structure and ground state", "method": {"name": "r²SCAN+rVV10", "program": "dft", "in_general": "The crystal is relaxed with density functional theory in a plane-wave PAW code, using r²SCAN+rVV10, with spin. That is r²SCAN, a meta-GGA functional, with the nonlocal rVV10 term for dispersion forces. DFT starts from a learned potential's guess (PET-MAD or PET-OMat) where that lies near the starting structure, and from the starting structure too where the guess goes far. A few collinear magnetic orders are tried wherever a moment survives, and the relaxation keeps the starting symmetry unless such an order lowers it. All this is at 0 K, for perfectly ordered crystals, without zero-point energy, spin–orbit coupling or a Hubbard U."}, "values": {"volume_Å3_per_atom": 13.35, "density_g_per_cm3": 8.81, "formation_energy_eV_per_atom": -0.341, "cohesive_energy_eV_per_atom": 3.64, "band_gap_eV": 0.28, "least_direct_gap_eV": 1.14, "magnetic_order": "none"}, "structure": {"cell": {"a": 2.99, "b": 4.546, "c": 9.823}, "sites": [["Ag", "4i", 0, 0, 0.3578], ["Pd", "2a", 0, 0, 0], ["O", "4j", 0.5, 0, 0.1414]], "relaxed_in": "r²SCAN+rVV10", "starting_structure": "a measured one from the Crystallography Open Database", "before_relaxation": {"space_group": "Immm", "cell": {"a": 3.008, "b": 4.555, "c": 9.898}, "sites": [["Ag", "4i", 0, 0, 0.3576], ["Pd", "2a", 0, 0, 0], ["O", "4j", 0.5, 0, 0.1373]]}}, "measured": ["Measured at an unlisted temperature: a = 3.008 Å, b = 4.555 Å and c = 9.898 Å (Schreyer and Jansen, Solid State Sciences, 2001; COD 1509691). The relaxed volume is 1.6% smaller. In the measured cell, the relaxed fractional coordinates put every atom within 0.05 Å of its measured place."], "notes_on_the_results": {"notes": ["Relaxed Ag₂PdO₂: space group Immm, 5 atoms in the primitive cell, 13.35 Å³ per atom, 8.81 g/cm³", "Neighbours: Ag has 4 O (2 at 2.27 and 2 at 2.60 Å, the nearest two 180° apart), 3 Ag (1 at 2.79 and 2 at 2.99 Å) and 4 Pd at 3.06 Å. Pd has 4 O at 2.04 Å, 2 Pd at 2.99 Å and 8 Ag at 3.06 Å. O has 2 Pd at 2.04 Å (94° apart) and 4 Ag (2 at 2.27 and 2 at 2.60 Å).", "Formation energy: −0.341 eV per atom, from fcc Ag (space group Fm-3m), fcc Pd (space group Fm-3m, ferromagnetic in r²SCAN+rVV10, unlike the real metal; the moments lower it by about 10 meV per atom) and O₂ molecules.", "Magnetism: no moments survive from a start with parallel spins.", "Band gap (r²SCAN+rVV10): 0.28 eV, indirect, from the zone-boundary point k = (0.5, 0.5, 0.5) to Γ. The least direct gap is 1.14 eV, at Γ. Here k is in the reciprocal axes of the conventional cell."]}, "run_times": {"this_calculation": ["r²SCAN+rVV10 single point, 4 runs (5 atoms): from 2 s (200 k-points, light settings) to 10 s (135 k-points, spin-polarised) on 4 vCPUs (AMD EPYC), summing to 24 s.", "r²SCAN+rVV10 relaxation (5 atoms, 320 k-points, 10 steps): 46 s on 4 vCPUs (AMD EPYC).", "r²SCAN+rVV10 relaxation (5 atoms, 588 k-points, 2 steps): 8 s on 16 vCPUs (AMD EPYC).", "r²SCAN+rVV10 single point with band energies, 2 runs (5 atoms, 432 k-points): 7 s (bands at 21 k-points) and 11 s (bands at 307 k-points) on 4 vCPUs (AMD EPYC).", "Together these used 8.0 vCPU-minutes."]}}